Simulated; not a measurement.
{"series": "Guests as interstitials at the coincidence interface of RuAl(110) with Ti-terminated TiN(111)", "what_changes": "the guest", "about": "These values are gathered from the members' own records, and the series may have further members that aren't given here. A pair of members is compared in the methods that have both. The methods disagree on it if two put it in opposite orders, each by more than any stated margin, and it's otherwise too close to tell if one is within that margin. Signs are counted likewise. A percentage is null where the mean size is within the margin. Agreement between methods doesn't show that they're right.", "quantities": [{"quantity": "segregation energy, in eV: the guest's lowest form at the interface less its lowest in the bulk, so negative where it's bound", "methods_and_checks": ["r²SCAN relaxations, from a learned potential's search, with the other methods as single points on those structures, scaled to their own lattices. They're at 0 K, with one guest in a small periodic cell. A guest is kept to its named sort of site, in the bulk too, though it may prefer another. In our tests on 6 cases at interfaces, twice the area moved the lowest segregation energy by 0.04 eV on average (8% of the mean size, and at most 0.11 eV), and the change in the work of separation by 0.07 eV on average (8% of the mean size, and at most 0.18 eV). Harder searches on other potentials found a form over 0.05 eV lower, in the bulk or at the interface, in none of 20 random cases, and on the faces in 4 of 20. None of those tests had a compound wire or SiO2. An added guest in a conducting compound has many forms. Too few measurements could be compared to pass or fail our segregation energies at interfaces. Against the only one, a loosely measured enthalpy at Al's interface with Al₂O₃, r²SCAN bound the guest too weakly, by 57% of the measured size."], "members": [{"member": "H as an interstitial", "r²SCAN": -0.63, "PBEsol": -0.64, "RPBE": -0.6}, {"member": "B as an interstitial", "r²SCAN": -1.05, "PBEsol": -1.06, "RPBE": -0.95}, {"member": "C as an interstitial", "r²SCAN": -1.73, "PBEsol": -1.72, "RPBE": -1.63}, {"member": "N as an interstitial", "r²SCAN": -2.3, "PBEsol": -2.33, "RPBE": -2.19}, {"member": "O as an interstitial", "r²SCAN": -2.33, "PBEsol": -2.33, "RPBE": -2.27}, {"member": "F as an interstitial", "r²SCAN": -3.18, "PBEsol": -3.16, "RPBE": -2.96}], "agreement": {"margin": 0.05, "all methods": {"on_each_member's_sign": {"agree": 6, "disagree": 0}, "on_each_pair's_order": {"agree": 14, "disagree": 0, "too_close_to_tell": 1}}, "PBEsol against r²SCAN": {"on_each_member's_sign": {"agree": 6, "disagree": 0}, "on_each_pair's_order": {"agree": 14, "disagree": 0, "too_close_to_tell": 1}, "mean_difference": -0.00333, "mean_absolute_difference_as_percent_of_the_mean_size": 0.7, "mean_absolute_difference_in_changes_between_members_as_percent_of_their_mean_size": 1.9}, "RPBE against r²SCAN": {"on_each_member's_sign": {"agree": 6, "disagree": 0}, "on_each_pair's_order": {"agree": 14, "disagree": 0, "too_close_to_tell": 1}, "mean_difference": 0.103, "mean_absolute_difference_as_percent_of_the_mean_size": 5.5, "mean_absolute_difference_in_changes_between_members_as_percent_of_their_mean_size": 6.4}}}, {"quantity": "change in the ideal work of separation, in eV for each guest, when the interface is parted into two free faces, with the guest on the face of the wire", "methods_and_checks": ["r²SCAN relaxations, from a learned potential's search, with the other methods as single points on those structures, scaled to their own lattices. They're at 0 K, with one guest in a small periodic cell. A guest is kept to its named sort of site, in the bulk too, though it may prefer another. In our tests on 6 cases at interfaces, twice the area moved the lowest segregation energy by 0.04 eV on average (8% of the mean size, and at most 0.11 eV), and the change in the work of separation by 0.07 eV on average (8% of the mean size, and at most 0.18 eV). Harder searches on other potentials found a form over 0.05 eV lower, in the bulk or at the interface, in none of 20 random cases, and on the faces in 4 of 20. None of those tests had a compound wire or SiO2. An added guest in a conducting compound has many forms. This sort missed its lab check, of the sign of a guest's effect on adhesion. With the guest in the lowest form that counted on either face, r²SCAN (in some cases r²SCAN+rVV10) had the right sign in 12 of 13 cases where it lowers a measured adhesion, and in 6 of 11 where it raises one (3 of 11 before we found values on oxides' faces unsound, and stopped counting them). With the guest kept on the wire's face those were 9 of 13 and 9 of 11. Most of the measurements are loose, and a bare face can be far more reactive than a real one."], "members": [{"member": "H as an interstitial", "note": "In r²SCAN, PBEsol and RPBE, on the faces, the cell without the guest is magnetic, and the guest can change its moments. The clean RuAl parts more easily within itself, so this isn't where the joint would break, and its own atoms may also gain by staying on the other face.", "r²SCAN": -0.48, "PBEsol": -0.45, "RPBE": -0.45}, {"member": "B as an interstitial", "note": "In r²SCAN, PBEsol and RPBE, on the faces, the cell without the guest is magnetic, and the guest can change its moments. The clean RuAl parts more easily within itself, so this isn't where the joint would break, and its own atoms may also gain by staying on the other face.", "r²SCAN": -0.08, "PBEsol": -0.04, "RPBE": -0.06}, {"member": "C as an interstitial", "note": "In r²SCAN, PBEsol and RPBE, on the faces, the cell without the guest is magnetic, and the guest can change its moments. The clean RuAl parts more easily within itself, so this isn't where the joint would break, and its own atoms may also gain by staying on the other face.", "r²SCAN": 0.68, "PBEsol": 0.71, "RPBE": 0.57}, {"member": "N as an interstitial", "note": "In r²SCAN, PBEsol and RPBE, on the faces, the cell without the guest is magnetic, and the guest can change its moments. The clean RuAl parts more easily within itself, so this isn't where the joint would break, and its own atoms may also gain by staying on the other face.", "r²SCAN": 0.93, "PBEsol": 0.85, "RPBE": 0.6}, {"member": "O as an interstitial", "note": "In r²SCAN, PBEsol and RPBE, on the faces, the cell without the guest is magnetic, and the guest can change its moments. The clean RuAl parts more easily within itself, so this isn't where the joint would break, and its own atoms may also gain by staying on the other face.", "r²SCAN": 0.09, "PBEsol": -0.08, "RPBE": -0.19}, {"member": "F as an interstitial", "note": "In r²SCAN, PBEsol and RPBE, on the faces, the cell without the guest is magnetic, and the guest can change its moments. The clean RuAl parts more easily within itself, so this isn't where the joint would break, and its own atoms may also gain by staying on the other face.", "r²SCAN": -1.29, "PBEsol": -1.33, "RPBE": -1.48}], "agreement": {"margin": 0.05, "all methods": {"on_each_member's_sign": {"agree": 4, "disagree": 1, "too_close_to_tell": 1}, "on_each_pair's_order": {"agree": 13, "disagree": 1, "too_close_to_tell": 1}}, "PBEsol against r²SCAN": {"on_each_member's_sign": {"agree": 4, "disagree": 1, "too_close_to_tell": 1}, "on_each_pair's_order": {"agree": 14, "disagree": 0, "too_close_to_tell": 1}, "mean_difference": -0.0317, "mean_absolute_difference_as_percent_of_the_mean_size": 11.0, "mean_absolute_difference_in_changes_between_members_as_percent_of_their_mean_size": 9.8}, "RPBE against r²SCAN": {"on_each_member's_sign": {"agree": 5, "disagree": 1}, "on_each_pair's_order": {"agree": 13, "disagree": 1, "too_close_to_tell": 1}, "mean_difference": -0.143, "mean_absolute_difference_as_percent_of_the_mean_size": 27.0, "mean_absolute_difference_in_changes_between_members_as_percent_of_their_mean_size": 18.8}}}, {"quantity": "change in the ideal work of separation, in eV for each guest, when the interface is parted into two free faces, with the guest on the face of the other material", "methods_and_checks": ["r²SCAN relaxations, from a learned potential's search, with the other methods as single points on those structures, scaled to their own lattices. They're at 0 K, with one guest in a small periodic cell. A guest is kept to its named sort of site, in the bulk too, though it may prefer another. In our tests on 6 cases at interfaces, twice the area moved the lowest segregation energy by 0.04 eV on average (8% of the mean size, and at most 0.11 eV), and the change in the work of separation by 0.07 eV on average (8% of the mean size, and at most 0.18 eV). Harder searches on other potentials found a form over 0.05 eV lower, in the bulk or at the interface, in none of 20 random cases, and on the faces in 4 of 20. None of those tests had a compound wire or SiO2. An added guest in a conducting compound has many forms. This sort missed its lab check, of the sign of a guest's effect on adhesion. With the guest in the lowest form that counted on either face, r²SCAN (in some cases r²SCAN+rVV10) had the right sign in 12 of 13 cases where it lowers a measured adhesion, and in 6 of 11 where it raises one (3 of 11 before we found values on oxides' faces unsound, and stopped counting them). With the guest kept on the wire's face those were 9 of 13 and 9 of 11. Most of the measurements are loose, and a bare face can be far more reactive than a real one."], "members": [{"member": "H as an interstitial", "note": "In r²SCAN, PBEsol and RPBE, on the faces, the cell without the guest is magnetic, and the guest can change its moments. The clean RuAl parts more easily within itself, so this isn't where the joint would break, and its own atoms may also gain by staying on the other face.", "r²SCAN": -1.05, "PBEsol": -0.97, "RPBE": -1.03}, {"member": "B as an interstitial", "note": "In r²SCAN, PBEsol and RPBE, on the faces, the cell without the guest is magnetic, and the guest can change its moments. The clean RuAl parts more easily within itself, so this isn't where the joint would break, and its own atoms may also gain by staying on the other face.", "r²SCAN": 0.94, "PBEsol": 1.01, "RPBE": 0.87}, {"member": "C as an interstitial", "note": "In r²SCAN, PBEsol and RPBE, on the faces, the cell without the guest is magnetic, and the guest can change its moments. The clean RuAl parts more easily within itself, so this isn't where the joint would break, and its own atoms may also gain by staying on the other face.", "r²SCAN": 0.59, "PBEsol": 0.76, "RPBE": 0.48}, {"member": "N as an interstitial", "note": "In r²SCAN, PBEsol and RPBE, on the faces, the cell without the guest is magnetic, and the guest can change its moments. The clean RuAl parts more easily within itself, so this isn't where the joint would break, and its own atoms may also gain by staying on the other face.", "r²SCAN": -0.77, "PBEsol": -0.66, "RPBE": -0.98}, {"member": "O as an interstitial", "note": "In r²SCAN, PBEsol and RPBE, on the faces, the cell without the guest is magnetic, and the guest can change its moments. The clean RuAl parts more easily within itself, so this isn't where the joint would break, and its own atoms may also gain by staying on the other face.", "r²SCAN": -2.32, "PBEsol": -2.37, "RPBE": -2.47}, {"member": "F as an interstitial", "note": "In r²SCAN, PBEsol and RPBE, on the faces, the cell without the guest is magnetic, and the guest can change its moments. The clean RuAl parts more easily within itself, so this isn't where the joint would break, and its own atoms may also gain by staying on the other face.", "r²SCAN": -3.16, "PBEsol": -3.21, "RPBE": -3.26}], "agreement": {"margin": 0.05, "all methods": {"on_each_member's_sign": {"agree": 6, "disagree": 0}, "on_each_pair's_order": {"agree": 14, "disagree": 0, "too_close_to_tell": 1}}, "PBEsol against r²SCAN": {"on_each_member's_sign": {"agree": 6, "disagree": 0}, "on_each_pair's_order": {"agree": 15, "disagree": 0}, "mean_difference": 0.055, "mean_absolute_difference_as_percent_of_the_mean_size": 6.0, "mean_absolute_difference_in_changes_between_members_as_percent_of_their_mean_size": 5.4}, "RPBE against r²SCAN": {"on_each_member's_sign": {"agree": 6, "disagree": 0}, "on_each_pair's_order": {"agree": 14, "disagree": 0, "too_close_to_tell": 1}, "mean_difference": -0.103, "mean_absolute_difference_as_percent_of_the_mean_size": 7.5, "mean_absolute_difference_in_changes_between_members_as_percent_of_their_mean_size": 4.7}}}]}